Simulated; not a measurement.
{"formula": "MgCdMnTe3", "space_group": "P3m1", "property": "orbital make-up of the electronic states", "method": {"name": "r²SCAN+rVV10, with Löwdin's projections of the states", "program": "our DFT code", "known_error": "In our tests on 61 crystals, our DFT code and VASP agreed within 0.05 eV on a centre and 1 point on a share nine times in ten, but another choice of orbitals often changes a share by 10 to 60% of itself, and typically moves a centre by 0.1 eV, or by 0.3 for an early metal's d and 0.7 for a metal's p."}, "notes": ["Our DFT code projects the states on free atoms' orbitals, made orthogonal by Löwdin's method, and our own script averages over energy, so counts and shares are approximate.", "A shell's centre is the mean energy of the middle 80% of its filled states, over all its element's atoms, and its marks are the means around their 10% and 90% points. Its count includes its share of the bonds, so a formally empty shell has one too.", "In our tests against measurement (in arXiv:1505.05245 and arXiv:2007.11150), r²SCAN put the d states of Zn and Cd 1.6 to 3.2 eV too high.", "Energies are from the valence-band top, and states are counted down to −12 eV, or −17 for Cd 4d, Te 5s and Te 5p. A shell may have gaps between its marks, so its centre is a mean and needn't be a level. Weight in a distant band can pull a mark far out, and the centre too.", "The shares of the highest filled and the lowest empty state are means over any states that are degenerate with them. Those within 0.3 eV can differ, since a flatter band nearby can outweigh that state.", "The rest of the states lies in shells that aren't named, such as most elements' outer s, or in no orbital, as between the atoms. At the lowest empty state it is so large that the named shells are a poor description. Most metals' empty p shells aren't projected on, so their neighbours' counts and shares take in part of that weight.", "These states are calculated without spin–orbit coupling, which would split Te 5p.", "The remaining notes are on the crystal's structure and ground state.", "A non-collinear magnetic order, of which none was calculated, may be lower.", "Without a U, the gap in r²SCAN+rVV10 of a compound with moments on an open d shell can be several times too narrow.", "With spin–orbit coupling a gap in r²SCAN+rVV10 is usually too narrow, so it needn't be nearer the real one than the gap without.", "r²SCAN+rVV10 can choose the wrong magnetic order, or give one to a crystal that really has none."], "caution": "The crystal's structure or ground state is in some doubt; see the notes after the results.", "values": {"filled_shells": {"Cd 4d": {"electrons_per_atom": 10.0, "centre_eV": -8.17, "lower_mark_eV": -8.4, "upper_mark_eV": -7.9}, "Mn 3d": {"electrons_per_atom": 5.3, "centre_eV": -2.93, "lower_mark_eV": -3.7, "upper_mark_eV": -1.1}, "Te 5s": {"electrons_per_atom": 1.9, "centre_eV": -10.63, "lower_mark_eV": -11.0, "upper_mark_eV": -8.7}, "Te 5p": {"electrons_per_atom": 5.1, "centre_eV": -1.97, "lower_mark_eV": -3.8, "upper_mark_eV": -0.6}}, "shares_within_0.3_eV_of_the_valence_band_top_percent": {"Te 5p": 81, "Mn 3d": 13, "Cd 4d": 1, "the rest": 4}, "shares_within_0.3_eV_of_the_conduction_band_bottom_percent": {"Mn 3d": 74, "Te 5p": 4, "Te 5s": 1, "the rest": 21}, "shares_of_the_highest_filled_state_percent": {"Te 5p": 82, "Mn 3d": 14, "Cd 4d": 2, "the rest": 2}, "shares_of_the_lowest_empty_state_percent": {"Te 5s": 24, "Te 5p": 7, "Mn 3d": 2, "the rest": 66}}, "structure": {"cell": {"a": 4.539, "c": 11.095}, "sites": [["Mg", "1a", 0, 0, 0], ["Cd", "1b", "1/3", "2/3", 0.342], ["Mn", "1c", "2/3", "1/3", 0.6702], ["Te", "1a", 0, 0, 0.251], ["Te", "1b", "1/3", "2/3", 0.5963], ["Te", "1c", "2/3", "1/3", 0.9163]], "relaxed_in": "r²SCAN+rVV10", "starting_structure": "a calculated one, made by putting other elements into a structure from the Materials Project or the Crystallography Open Database and relaxing it with the learned potential PET-OMat"}, "ground_state": {"method": "r²SCAN+rVV10", "program": "our DFT code", "energy_above_hull_meV_per_atom": 17, "magnetic_order": "antiferromagnetic"}, "notes_on_the_results": {"notes": ["The remaining notes are on the crystal's structure and ground state.", "In its magnetic order, a distortion strains the crystal by up to 0.2%, which is averaged out in the structure that is given."]}, "run_times": {"this_property": ["Our DFT code, r²SCAN+rVV10 single point with density of states (12 atoms, 72 k-points, 420-point k-mesh for the density of states, spin-polarised): 2.6 min on 16 vCPUs (Intel Xeon)."]}}